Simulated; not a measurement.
{"formula": "AlF3", "space_group": "Cmmm", "property": "electric field gradients and quadrupole couplings", "method": {"name": "r²SCAN", "program": "dft", "known_error": "In our tests on 74 crystals, 83 quadrupole couplings of various elements lay typically 10% from the measured ones, and within 25% four times in five, though small ones can be far off."}, "notes": ["The gradients are for atoms at rest. Vzz is the tensor's principal value of largest size. A coupling is the size of eQVzz/h, for the isotope's tabulated quadrupole moment Q (Stone, IAEA, INDC(NDS)-0833, 2021). A site's number counts its element's sites in the structure's order.", "The remaining notes are on the crystal's structure and ground state.", "The gap of a halide in r²SCAN is typically 25 to 35% too narrow, by our tests."], "caution": "Some of these results are doubtful; see the notes after them.", "structure": {"cell": {"a": 5.273, "b": 10.473, "c": 3.597}, "sites": [["Al", "4i", 0, 0.1346, 0], ["F", "4e", 0.25, 0.25, 0], ["F", "4g", 0.2197, 0, 0], ["F", "4j", 0, 0.1383, 0.5]], "relaxed_in": "r²SCAN", "starting_structure": "a calculated one from the Materials Project"}, "values": {"sites": {"Al": {"Vzz_1e21_V_per_m2": -0.39, "asymmetry": 0.0, "Vzz_axis": "along b", "isotope": "27Al", "quadrupole_coupling_size_MHz": 1.37, "highest_NQR_line_MHz": 0.41}, "F1": {"Vzz_1e21_V_per_m2": 12.8, "asymmetry": 0.12}, "F2": {"Vzz_1e21_V_per_m2": 7.27, "asymmetry": 0.85}, "F3": {"Vzz_1e21_V_per_m2": 12.8, "asymmetry": 0.0}}}, "ground_state": {"method": "r²SCAN", "program": "dft", "energy_above_hull_meV_per_atom": 50, "magnetic_order": "none"}, "notes_on_the_results": {"notes": ["By Löwdin's projections, Al's p orbital along the axis of Vzz holds 0.34 electrons, and the two across it 0.34 each on average. These counts move charge from anions to cations, so they compare only between sites with like neighbours, and to about 0.03 electron. In our tests an imbalance of under 0.2 electron followed the gradient poorly.", "Where the asymmetry is near 1, Vzz's sign and axis say little.", "The remaining notes are on the crystal's structure and ground state.", "The crystal's relaxation began in space group P-1 with 8 atoms in the primitive cell, and ended within 0.03 Å of the higher symmetry of space group Cmmm.", "The crystal lies 50 meV per atom above another structure of this formula, a measured one (COD 1000467) in space group R-3c."]}, "run_times": {"this_property": ["r²SCAN single point with electric field gradients (8 atoms, 396 k-points): 9 s on 4 vCPUs (AMD EPYC).", "r²SCAN single point (8 atoms, 396 k-points): 11 s on 4 vCPUs (AMD EPYC).", "Together these used 80 vCPU-seconds."]}}